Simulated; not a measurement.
{"formula": "Cu2TiAl", "space_group": "Fm-3m", "property": "pair of antisites", "of": {"defect": "Al and Cu on each other's sites", "charge": 0}, "method": {"name": "r²SCAN supercell, relaxed in a fixed cell", "program": "dft", "known_error": "It wasn't checked against measurement; in our tests larger cells changed it by up to 0.52 eV, and may change it by more where the two atoms aren't neighbours or leave their sites."}, "notes": ["Two nearby atoms of unlike elements, from among Al, Cu and Ti, were exchanged in a supercell of 64 atoms that repeats every 10.4 Å, and all atoms were relaxed in the fixed cell."], "structure": {"cell": {"a": 5.98}, "sites": [["Cu", "8c", 0.25, 0.25, 0.25], ["Ti", "4a", 0, 0, 0], ["Al", "4b", 0.5, 0.5, 0.5]], "relaxed_in": "r²SCAN", "starting_structure": "a measured one from the Crystallography Open Database"}, "values": {"energy_to_exchange_two_nearby_atoms_eV": 1.2}, "ground_state": {"method": "r²SCAN", "program": "dft", "energy_above_hull_meV_per_atom": 0, "magnetic_order": "none"}, "notes_on_the_results": {"notes": ["The cheapest pair is Al–Cu (2.59 Å), whose exchange takes 1.20 eV.", "The mean distance to the atoms that were nearest to each site goes from 2.59 to 2.56 Å with Cu on Al's site (7 Cu and 1 Al) and from 2.59 to 2.66 Å with Al on Cu's site (4 Ti, 1 Cu and 3 Al, which end at 2.48 to 2.78 Å).", "A learned potential (PET-OMat) gave DFT its first guesses, and found no other low minimum by pushing the atoms around this pair, leaving aside any in which it goes back. Also relaxed: Cu–Ti (2.59 Å), 0.55 eV higher; Al–Ti (2.99 Å), 0.58 eV higher. That comparison is only on the relaxation's coarser k-points."]}, "run_times": {"this_property": ["The learned potential PET-OMat, relaxations of a supercell with an antisite pair (64 atoms, 3 defect positions): 23 s on 16 vCPUs (AMD EPYC).", "r²SCAN relaxation in a fixed cell, 6 runs (64 atoms, 3×3×3 k-mesh): from 50 s (4 steps) to 3.2 min (spin-polarised, 5 steps) on 16 vCPUs (Intel Xeon), summing to 10 min.", "r²SCAN single point, 6 runs (64 atoms): from 65 s (3×3×3 k-mesh, spin-polarised) to 3.0 min (6×6×6 k-mesh) on 16 vCPUs (Intel Xeon), summing to 10 min.", "r²SCAN single point, 2 runs (4 atoms): 5 s (432 k-points) and 8 s (3,456 k-points) on 4 vCPUs (Intel Xeon).", "Together these used 5.6 vCPU-hours.", "Its runs, timed or not, include those on the perfect crystal."]}}